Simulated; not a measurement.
{"formula": "Y2Mg2Cu3", "space_group": "C2/m", "property": "relaxed structure and formation energy", "method": {"name": "r²SCAN", "program": "dft", "known_error": "On alloys and other crystals with few anions or none in our tests, it missed measured formation enthalpies by 0.05 eV per atom and volumes by 1.5% on average. Its competing phases and elements may have used any of our builds. Put on one zero, their energies agreed within 0.13 meV per atom in nine of ten, but about one magnetic run in fifty ended in another state."}, "notes": ["The hull is built from a list of measured and predicted phases of these elements, in the same method. Most of those were relaxed by a learned potential and then loosely by DFT, which in a few left the potential's cell as it was.", "In our tests the cohesive energies of 22 transition metals missed by 0.4 eV per atom on average, and a compound carries its elements' errors in proportion.", "The states at the Fermi level are averaged over about 0.1 eV.", "A label such as Y1 counts that element's sites, in the structure's order.", "The formation energy is relative to hcp Y (ferromagnetic in r²SCAN, unlike the real metal; the moments lower that metal by about 40 meV per Y atom), hcp Mg and fcc Cu.", "Our list of phases has no other structure of this formula, so none was compared."], "values": {"formation_energy_eV_per_atom": -0.115, "energy_above_hull_meV_per_atom": 95, "cohesive_energy_eV_per_atom": 3.45, "band_gap_eV": 0.0, "states_at_fermi_level_per_eV_per_atom": 0.5, "unenhanced_sommerfeld_coefficient_mJ_per_K2_per_mol_of_atoms": 1.18, "density_g_per_cm3": 4.88, "volume_Å3_per_atom": 20.28, "magnetic_order": "none", "dimensions_of_bonding": 3, "is_polar": false, "nearest_neighbours_Å": {"Cu–Cu": 2.39, "Mg–Cu": 2.58, "Y–Cu": 2.72}, "neighbours": {"Y1": "5 Cu at 2.72 to 2.98 Å, 3 Mg (1 at 3.33 and 2 at 3.38 Å) and 3 Y (2 at 3.62 and 1 at 3.69 Å)", "Y2": "5 Cu at 2.81 to 2.97 Å, 5 Mg (2 at 3.25, 1 at 3.39 and 2 at 3.44 Å) and 2 Y at 3.62 Å", "Mg1": "5 Cu (1 at 2.58, 2 at 2.66 and 2 at 2.67 Å), 2 Mg at 2.95 and 3.11 Å and 5 Y (2 at 3.25, 1 at 3.33 and 2 at 3.38 Å) [distorted icosahedron]", "Mg2": "7 Cu (1 at 2.71, 4 at 2.76 and 2 at 3.17 Å), 3 Mg (1 at 2.95, 1 at 3.11 and 1 at 3.16 Å) and 3 Y (1 at 3.39 and 2 at 3.44 Å)", "Cu1": "3 Cu (1 at 2.39, 1 at 2.93 and 1 at 3.01 Å), 6 Mg (2 at 2.66, 2 at 2.76 and 2 at 3.17 Å) and 2 Y at 2.95 and 2.97 Å", "Cu2": "3 Mg (1 at 2.71 and 2 at 2.76 Å), 3 Cu (2 at 2.86 and 1 at 3.01 Å) and 4 Y (1 at 2.86, 2 at 2.88 and 1 at 2.94 Å)", "Cu3": "3 Mg (1 at 2.58 and 2 at 2.67 Å), 4 Y (1 at 2.72, 1 at 2.81 and 2 at 2.98 Å) and 3 Cu (2 at 2.74 and 1 at 2.93 Å)"}, "lowest_mixture_of_other_formulas": [{"formula": "Y2MgCu2", "space_group": "P4/mbm", "share_of_atoms": 0.454, "formation_energy_eV_per_atom": -0.232, "structure_is_from": "the Materials Project"}, {"formula": "YMgCu4", "space_group": "F-43m", "share_of_atoms": 0.286, "formation_energy_eV_per_atom": -0.224, "structure_is_from": "the Materials Project"}, {"formula": "Y5Mg13Cu5", "space_group": "Cmcm", "share_of_atoms": 0.261, "formation_energy_eV_per_atom": -0.157, "structure_is_from": "the Materials Project"}], "energy_above_that_mixture_meV_per_atom": 95}, "structure": {"cell": {"a": 14.318, "b": 4.441, "c": 11.42, "beta": 128.56}, "sites": [["Y", "4i", 0.0551, 0, 0.3909], ["Y", "4i", 0.3022, 0, 0.2291], ["Mg", "4i", 0.3315, 0, 0.7138], ["Mg", "4i", 0.4098, 0, 0.0359], ["Cu", "4i", 0.0556, 0, 0.1326], ["Cu", "4i", 0.1754, 0, 0.913], ["Cu", "4i", 0.2698, 0, 0.4478]], "relaxed_in": "r²SCAN", "before_relaxation": {"source": "a calculated one from the Alexandria database", "space_group": "C2/m", "cell": {"a": 14.722, "b": 4.398, "c": 11.49, "beta": 128.92}, "sites": [["Y", "4i", 0.0543, 0, 0.3916], ["Y", "4i", 0.3063, 0, 0.2364], ["Mg", "4i", 0.331, 0, 0.7151], ["Mg", "4i", 0.4106, 0, 0.038], ["Cu", "4i", 0.0612, 0, 0.1341], ["Cu", "4i", 0.1784, 0, 0.914], ["Cu", "4i", 0.268, 0, 0.4483]]}}, "notes_on_the_results": {"notes": ["DFT reaches this structure both by itself and after a learned potential has taken the relaxation's first steps. No distortion of lower symmetry was looked for, except any that an order of spins or orbitals brings, so the crystal may be unstable against one.", "No lower state came from starting with parallel or opposed spins."]}, "run_times": {"relaxation_and_ground_state": ["The learned potential PET-MAD, first guess at the structure, which DFT may not use (14 atoms): 11 s on 4 vCPUs (AMD EPYC).", "r²SCAN single point, 4 runs (14 atoms): from 13 s (30 k-points, spin-polarised) to 24 s (120 k-points, light settings) on 4 vCPUs, summing to 72 s.", "r²SCAN single point, 10 runs: from 8 s (14 atoms, 120 k-points, spin-polarised, light settings) to 78 s (28 atoms, 80 k-points, spin-polarised, light settings) on 16 vCPUs, summing to 3.8 min.", "r²SCAN relaxation, 3 runs (14 atoms): from 7 s (48 k-points, 4 steps) to 35 s (160 k-points, 7 steps) on 16 vCPUs (Intel Xeon), summing to 66 s.", "r²SCAN single point with band energies (14 atoms, 180 k-points, bands at 225 k-points): 25 s on 16 vCPUs (Intel Xeon).", "Together these used 90 vCPU-minutes."]}}